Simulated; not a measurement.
{"material": "LaGe on InAlAs₂(110)", "family": "metallic compounds on III–V and II–VI semiconductors", "design": {"semiconductor": "InAlAs2", "face": "(110)", "contact": "LaGe"}, "name": "LaGe on InAlAs₂(110)", "semiconductor": "InAlAs2", "semiconductor_face": "(110)", "contact": "LaGe", "contact_structure": "relaxed from COD 7222537", "contact_space_group": "Cmcm", "spin": "none, so any magnetic order is left out", "terminating_element": null, "segregated_element": null, "method": "Periodic cells of alternating semiconductor and contact, each with two interfaces and its own orientation of the contact, which takes the strain. The learned potential PET-MAD chose each cell's endings and arrangement. Our DFT code then relaxed all but the semiconductor's middle in r²SCAN (PAW, 480 eV). A barrier joins r²SCAN's Fermi level to the bulk's HSE06 band edges through the electrostatic potential in that middle, with spin–orbit coupling in the valence edge. It and the interface energy are means of the cell's two interfaces. The interface energy is against the bulk semiconductor and the strained contact, whose strain energy is the learned potential's, at the chemical potentials given, which are in the middle of any range that is left free, and against the pure element for any added atoms. That with no reservoir has each cell at the potentials that favour it least, of those that the two crystals allow with the difference between the two mixed elements held as given. A relaxation has settled once its forces are under 0.12 eV/Å and the next step promises under 0.03 eV, or once they are under 0.35 eV/Å and two steps have gained under 0.03 eV.", "check_against_measurements": {"summary": "This method failed its comparison with measurements on such contacts. Against 47 published barriers of cleanly laid contacts on III–V crystals, nearly all pure metals and two on an antimony-covered face, it was 0.30 eV off (root mean square), and 0.19 eV too low on average. The difference between two contacts on one crystal was 0.22 eV off, which is worse than the 0.17 eV of predicting none, though the difference between two semiconductors under one metal did beat that. These compounds, the ordered alloys and interface energies are unchecked. So these values are this method's, and aren't known to be a real contact's.", "properties": {}}, "notes": ["arsenic's chemical potential is against its layers as r²SCAN relaxed them, which lie much further apart than in grey arsenic", "every interface is clean and at 0 K; the search lets the outer 3 to 4 Å of each crystal mix, which for a reactive metal can take up most or all of the contact, as that may be only 11 Å thick", "the search is short and can miss the lowest arrangement, and the barriers have no image lowering or band bending", "the k-mesh is shifted to leave out the zone's centre, so states at a band's very edge aren't sampled; a negative barrier means that the Fermi level lies in the band, and its size is rough", "VASP supplied the band edges' small steps from the k-mesh to the true extrema, and the spin–orbit shift", "the two mixed elements' chemical potentials differ as the energies of formation of InAs and AlAs do, or as nearly as the contact allows", "InAlAs₂ is an ordered crystal, which stands for the alloy with equal parts"], "caution": "Some of these results are doubtful; see the notes after them.", "electron_barrier_eV": 0.33, "hole_barrier_eV": 1.03, "hse06_band_gap_eV": 1.36, "interface_energy_J_per_m2": -0.31, "interface_energy_with_no_reservoir_J_per_m2": 0.34, "values_are": "means over the cells", "cells_without_a_result": 0, "barrier_standard_error_eV": 0.13, "barrier_standard_error_is": "from these cells' scatter", "chemical_potentials_against_the_elements_eV": {"In": -0.37, "Al": -0.85, "As": -0.37, "La": -0.95, "Ge": -0.95}, "cells": [{"contact_face": "(010)", "contact_strains_percent": [5.0, 0.3], "area_angstrom2": 98.1, "formula": "Al24As50Ge24In25La32", "electron_barrier_eV": 0.16, "hole_barrier_eV": 1.2, "interface_energy_J_per_m2": -0.41, "rough_electron_barriers_at_the_semiconductors_upper_and_lower_faces_from_the_field_in_its_middle_eV": [0.07, 0.26], "depth_of_the_deepest_atom_whose_bonding_differs_from_the_bulks_angstrom": 3.9, "k_mesh": [4, 2, 1], "largest_force_eV_per_angstrom": 0.078, "relaxation_settled": true, "thickest_mixed_layer_angstrom": 3.8, "contact_atoms": 56, "contact_atoms_over_3.6_angstrom_from_the_semiconductors": 32, "structure_from_the_learned_potential": {"lattice_angstrom": [[8.311, 0.0, 0.0], [0.0, 11.803, 0.0], [3.608, -3.369, 41.388]], "species": ["La", "La", "La", "Ge", "Ge", "Ge", "Ge", "Ge", "Ge", "La", "La", "La", "As", "La", "La", "La", "As", "In", "As", "In", "As", "As", "Al", "As", "La", "Al", "Al", "Al", "As", "In", "As", "As", "In", "As", "In", "In", "Al", "Al", "Al", "Al", "As", "As", "As", "As", "As", "As", "As", "As", "In", "In", "In", "In", "Al", "As", "Al", "As", "Al", "As", "Al", "As", "As", "As", "As", "As", "In", "In", "In", "In", "Al", "As", "Al", "As", "Al", "As", "Al", "As", "As", "As", "As", "As", "In", "In", "In", "In", "Al", "As", "Al", "As", "Al", "As", "Al", "As", "In", "In", "As", "As", "In", "As", "As", "In", "Al", "Al", "Al", "Al", "As", "As", "La", "La", "La", "In", "As", "As", "As", "As", "As", "As", "La", "La", "La", "In", "La", "In", "Ge", "Ge", "Ge", "Ge", "Ge", "Ge", "La", "La", "La", "La", "La", "La", "Ge", "Ge", "Ge", "Ge", "Ge", "Ge", "La", "La", "La", "La", "La", "La", "Ge", "Ge", "Ge", "Ge", "Ge", "Ge", "La", "La", "La"], "cartesian_positions_angstrom": [[0.851, 7.232, -17.396], [6.422, 11.142, -17.316], [3.546, 3.332, -17.31], [6.11, 8.003, -16.835], [3.285, 11.944, -16.729], [1.244, 10.314, -16.74], [3.894, 6.492, -16.743], [0.491, 4.054, -16.708], [6.612, 2.605, -16.672], [6.324, 5.551, -15.024], [0.624, 1.072, -14.877], [3.892, 9.238, -14.93], [6.428, 10.916, -14.417], [2.032, 5.385, -14.272], [4.753, 1.462, -14.055], [0.089, 8.892, -13.908], [4.509, 4.238, -13.126], [7.881, 3.602, -13.106], [2.276, 11.014, -13.072], [2.303, 2.751, -12.351], [2.102, 7.313, -11.872], [6.244, 7.511, -11.825], [8.255, 5.933, -11.565], [7.052, 1.579, -11.632], [5.892, 10.701, -11.569], [4.249, 5.981, -11.439], [0.719, 11.898, -11.178], [3.263, 0.528, -11.082], [0.068, 4.707, -9.372], [1.999, 8.686, -9.524], [8.229, 10.345, -9.382], [4.251, 4.608, -9.358], [2.119, 3.002, -9.47], [3.989, 10.447, -9.304], [6.376, 3.013, -9.417], [6.121, 8.594, -9.253], [8.303, 11.793, -7.283], [4.152, 5.855, -7.253], [0.078, 5.885, -7.242], [4.114, 11.828, -7.237], [2.051, 1.399, -7.352], [6.226, 1.352, -7.354], [2.116, 7.258, -7.315], [6.257, 7.135, -7.171], [8.311, 10.455, -5.194], [8.311, 4.554, -5.194], [4.156, 10.455, -5.194], [4.156, 4.554, -5.194], [6.233, 8.852, -5.194], [6.233, 2.951, -5.194], [2.078, 8.852, -5.194], [2.078, 2.951, -5.194], [8.311, 0.0, -3.117], [6.233, 7.249, -3.117], [8.311, 5.901, -3.117], [6.233, 1.348, -3.117], [4.156, 0.0, -3.117], [2.078, 7.249, -3.117], [4.156, 5.901, -3.117], [2.078, 1.348, -3.117], [8.311, 10.455, -1.039], [8.311, 4.554, -1.039], [4.156, 10.455, -1.039], [4.156, 4.554, -1.039], [6.233, 8.852, -1.039], [6.233, 2.951, -1.039], [2.078, 8.852, -1.039], [2.078, 2.951, -1.039], [8.311, 0.0, 1.039], [6.233, 7.249, 1.039], [8.311, 5.901, 1.039], [6.233, 1.348, 1.039], [4.156, 0.0, 1.039], [2.078, 7.249, 1.039], [4.156, 5.901, 1.039], [2.078, 1.348, 1.039], [8.311, 10.455, 3.117], [8.311, 4.554, 3.117], [4.156, 10.455, 3.117], [4.156, 4.554, 3.117], [6.233, 8.852, 3.117], [6.233, 2.951, 3.117], [2.078, 8.852, 3.117], [2.078, 2.951, 3.117], [8.311, 0.0, 5.194], [6.233, 7.249, 5.194], [8.311, 5.901, 5.194], [6.233, 1.348, 5.194], [4.156, 0.0, 5.194], [2.078, 7.249, 5.194], [4.156, 5.901, 5.194], [2.078, 1.348, 5.194], [2.058, 3.06, 7.158], [6.215, 3.062, 7.176], [8.26, 4.77, 7.366], [4.134, 4.74, 7.403], [6.216, 8.737, 7.286], [4.164, 10.574, 7.459], [0.13, 10.32, 7.504], [2.323, 8.464, 7.447], [4.425, 6.962, 8.739], [7.033, 6.243, 9.139], [0.096, 0.295, 9.31], [4.131, 0.409, 9.383], [6.305, 1.548, 9.366], [2.066, 1.75, 9.465], [1.938, 5.054, 10.005], [2.162, 9.571, 10.395], [6.318, 9.575, 10.376], [6.424, 3.93, 10.513], [0.156, 7.424, 10.724], [4.096, 7.292, 11.137], [0.013, 11.332, 11.759], [4.23, 11.341, 11.859], [4.293, 3.746, 12.128], [0.225, 3.886, 12.553], [2.082, 1.647, 12.594], [6.611, 6.146, 12.736], [6.244, 1.584, 13.105], [4.42, 9.043, 13.342], [2.718, 5.84, 13.555], [7.631, 9.366, 13.677], [3.343, 3.03, 15.336], [5.425, 4.622, 15.357], [0.455, 6.993, 15.411], [2.637, 8.499, 15.484], [0.119, 0.697, 15.4], [6.205, 11.103, 15.458], [0.208, 3.857, 15.701], [3.151, 11.626, 15.873], [5.781, 7.816, 16.049], [5.823, 1.956, 17.188], [0.307, 9.795, 17.126], [3.029, 5.786, 17.288], [3.341, 8.984, 18.062], [6.085, 5.06, 17.942], [0.586, 1.124, 17.925], [5.556, 10.581, 17.996], [-0.004, 6.607, 17.993], [2.762, 2.64, 17.905], [3.048, 11.74, 19.599], [5.838, 7.814, 19.616], [0.281, 3.849, 19.554], [7.227, 11.742, 20.413], [1.668, 7.816, 20.435], [4.462, 3.839, 20.404], [4.726, 1.096, 22.043], [7.477, 9.003, 22.081], [1.976, 5.029, 21.961], [6.947, 2.672, 22.006], [1.365, 10.563, 22.089], [4.2, 6.604, 22.04], [4.42, 9.777, 22.751], [7.254, 5.82, 22.687], [1.669, 1.885, 22.687]]}, "structure_relaxed_in_r2scan": {"lattice_angstrom": [[8.311, 0.0, 0.0], [0.0, 11.803, 0.0], [3.624, -3.712, 41.618]], "species": ["La", "La", "La", "Ge", "Ge", "Ge", "Ge", "Ge", "Ge", "La", "La", "La", "As", "La", "La", "La", "As", "In", "As", "In", "As", "As", "Al", "As", "La", "Al", "Al", "Al", "As", "In", "As", "As", "In", "As", "In", "In", "Al", "Al", "Al", "Al", "As", "As", "As", "As", "As", "As", "As", "As", "In", "In", "In", "In", "Al", "As", "Al", "As", "Al", "As", "Al", "As", "As", "As", "As", "As", "In", "In", "In", "In", "Al", "As", "Al", "As", "Al", "As", "Al", "As", "As", "As", "As", "As", "In", "In", "In", "In", "Al", "As", "Al", "As", "Al", "As", "Al", "As", "In", "In", "As", "As", "In", "As", "As", "In", "Al", "Al", "Al", "Al", "As", "As", "La", "La", "La", "In", "As", "As", "As", "As", "As", "As", "La", "La", "La", "In", "La", "In", "Ge", "Ge", "Ge", "Ge", "Ge", "Ge", "La", "La", "La", "La", "La", "La", "Ge", "Ge", "Ge", "Ge", "Ge", "Ge", "La", "La", "La", "La", "La", "La", "Ge", "Ge", "Ge", "Ge", "Ge", "Ge", "La", "La", "La"], "cartesian_positions_angstrom": [[0.671, 7.068, -17.483], [6.213, 10.965, -17.462], [3.412, 3.15, -17.464], [5.833, 7.85, -16.814], [3.058, 11.829, -16.752], [1.02, 10.201, -16.863], [3.725, 6.391, -16.764], [0.386, 3.872, -16.863], [6.52, 2.391, -16.883], [6.205, 5.156, -15.282], [0.487, 0.897, -14.942], [3.455, 9.345, -14.817], [6.204, 10.698, -14.572], [2.007, 5.208, -14.298], [4.879, 1.443, -14.225], [-0.396, 8.418, -14.155], [4.513, 4.112, -13.035], [7.934, 3.529, -13.038], [1.163, 10.55, -12.921], [2.357, 2.468, -12.336], [2.107, 7.215, -11.863], [6.244, 7.378, -11.661], [8.28, 5.86, -11.451], [6.93, 1.604, -11.544], [6.211, 10.57, -11.688], [4.225, 5.88, -11.389], [0.706, 12.11, -10.957], [3.171, -0.179, -11.939], [0.032, 4.672, -9.28], [2.06, 8.748, -9.591], [8.283, 10.381, -9.274], [4.194, 4.574, -9.291], [2.061, 3.004, -9.552], [4.079, 10.485, -9.484], [6.316, 3.011, -9.354], [6.123, 8.64, -9.21], [8.318, 11.813, -7.254], [4.118, 5.878, -7.245], [0.069, 5.931, -7.229], [4.103, 11.786, -7.325], [2.061, 1.411, -7.371], [6.21, 1.336, -7.309], [2.108, 7.306, -7.34], [6.232, 7.148, -7.15], [8.311, 10.455, -5.194], [8.311, 4.554, -5.194], [4.156, 10.455, -5.194], [4.156, 4.554, -5.194], [6.233, 8.852, -5.194], [6.233, 2.951, -5.194], [2.078, 8.852, -5.194], [2.078, 2.951, -5.194], [8.311, 0.0, -3.117], [6.233, 7.249, -3.117], [8.311, 5.901, -3.117], [6.233, 1.348, -3.117], [4.156, 0.0, -3.117], [2.078, 7.249, -3.117], [4.156, 5.901, -3.117], [2.078, 1.348, -3.117], [8.311, 10.455, -1.039], [8.311, 4.554, -1.039], [4.156, 10.455, -1.039], [4.156, 4.554, -1.039], [6.233, 8.852, -1.039], [6.233, 2.951, -1.039], [2.078, 8.852, -1.039], [2.078, 2.951, -1.039], [8.311, 0.0, 1.039], [6.233, 7.249, 1.039], [8.311, 5.901, 1.039], [6.233, 1.348, 1.039], [4.156, 0.0, 1.039], [2.078, 7.249, 1.039], [4.156, 5.901, 1.039], [2.078, 1.348, 1.039], [8.311, 10.455, 3.117], [8.311, 4.554, 3.117], [4.156, 10.455, 3.117], [4.156, 4.554, 3.117], [6.233, 8.852, 3.117], [6.233, 2.951, 3.117], [2.078, 8.852, 3.117], [2.078, 2.951, 3.117], [8.311, 0.0, 5.194], [6.233, 7.249, 5.194], [8.311, 5.901, 5.194], [6.233, 1.348, 5.194], [4.156, 0.0, 5.194], [2.078, 7.249, 5.194], [4.156, 5.901, 5.194], [2.078, 1.348, 5.194], [2.164, 2.975, 7.191], [6.324, 3.004, 7.213], [8.408, 4.648, 7.335], [4.271, 4.712, 7.384], [5.992, 8.88, 7.295], [3.962, 10.562, 7.302], [0.044, 10.289, 7.341], [2.138, 8.409, 7.512], [5.078, 6.726, 8.83], [7.458, 5.775, 9.394], [0.234, 0.077, 9.277], [4.256, 0.177, 9.318], [6.425, 1.338, 9.266], [2.21, 1.588, 9.448], [2.411, 4.655, 10.13], [2.484, 9.102, 10.543], [6.734, 8.967, 10.575], [6.662, 3.518, 10.65], [0.557, 6.86, 11.092], [4.392, 6.877, 11.236], [0.316, 10.991, 11.619], [4.531, 10.955, 11.699], [4.494, 3.366, 12.304], [0.316, 3.36, 12.719], [2.322, 1.244, 12.621], [6.689, 5.666, 13.002], [6.444, 1.078, 13.145], [4.636, 8.72, 13.504], [2.688, 5.481, 13.64], [7.893, 8.899, 13.889], [3.291, 2.552, 15.436], [5.396, 4.098, 15.496], [0.35, 6.483, 15.548], [2.443, 8.051, 15.542], [-0.06, 0.14, 15.534], [6.031, 10.508, 15.581], [0.172, 3.315, 15.869], [2.972, 11.115, 15.994], [5.609, 7.297, 16.203], [5.711, 1.392, 17.276], [0.143, 9.284, 17.368], [2.907, 5.274, 17.35], [3.195, 8.487, 18.157], [5.972, 4.501, 18.058], [0.485, 0.622, 18.044], [5.372, 10.045, 18.132], [-0.18, 6.063, 18.083], [2.64, 2.149, 17.982], [2.897, 11.242, 19.726], [5.681, 7.263, 19.762], [0.154, 3.334, 19.72], [7.088, 11.243, 20.504], [1.513, 7.254, 20.514], [4.291, 3.351, 20.518], [4.599, 0.599, 22.154], [7.369, 8.492, 22.133], [1.816, 4.529, 22.153], [6.757, 2.17, 22.135], [1.225, 10.028, 22.17], [4.021, 6.1, 22.18], [4.32, 9.255, 22.814], [7.074, 5.332, 22.846], [1.505, 1.392, 22.773]]}}, {"contact_face": "(001)", "contact_strains_percent": [5.0, -2.1], "area_angstrom2": 98.1, "formula": "Al21As48Ge24In21La31", "electron_barrier_eV": 0.23, "hole_barrier_eV": 1.13, "interface_energy_J_per_m2": -0.3, "rough_electron_barriers_at_the_semiconductors_upper_and_lower_faces_from_the_field_in_its_middle_eV": [-0.06, 0.53], "k_mesh": [4, 2, 1], "largest_force_eV_per_angstrom": 0.064, "relaxation_settled": true, "thickest_mixed_layer_angstrom": 4.4, "contact_atoms": 55, "contact_atoms_over_3.6_angstrom_from_the_semiconductors": 26, "structure_from_the_learned_potential": {"lattice_angstrom": [[4.156, 5.901, 0.0], [-12.467, 5.901, 0.0], [-4.49, -1.622, 39.02]], "species": ["Ge", "Ge", "Ge", "Ge", "Ge", "As", "As", "Al", "La", "La", "La", "La", "As", "La", "As", "Ge", "As", "In", "As", "As", "As", "In", "In", "In", "Al", "Al", "Al", "Al", "As", "As", "As", "As", "As", "As", "As", "As", "In", "In", "In", "In", "Al", "As", "Al", "As", "Al", "As", "Al", "As", "As", "As", "As", "As", "In", "In", "In", "In", "Al", "As", "Al", "As", "Al", "As", "Al", "As", "As", "As", "As", "As", "In", "In", "In", "In", "Al", "As", "Al", "As", "Al", "As", "Al", "As", "As", "As", "In", "As", "As", "In", "In", "In", "Al", "Al", "Al", "As", "Al", "As", "In", "La", "La", "La", "As", "As", "As", "As", "La", "La", "As", "La", "La", "La", "Ge", "As", "Ge", "Ge", "Ge", "Ge", "Ge", "La", "La", "La", "La", "La", "La", "Ge", "Ge", "Ge", "Ge", "Ge", "Ge", "La", "La", "La", "La", "La", "La", "Ge", "Ge", "Ge", "Ge", "Ge", "Ge", "La", "La", "La", "La", "La", "La"], "cartesian_positions_angstrom": [[-9.463, 8.313, -14.587], [-6.006, 4.019, -14.401], [0.589, 6.242, -14.303], [-1.489, 1.826, -13.854], [-3.977, 5.532, -13.677], [-7.494, 5.658, -13.487], [-7.159, 10.156, -13.451], [-11.378, 6.835, -13.541], [-4.404, 9.188, -12.219], [-4.218, 2.716, -12.116], [-1.102, 4.54, -12.221], [2.637, 5.517, -11.7], [1.412, 2.584, -11.754], [-8.193, 7.674, -11.596], [-2.416, 7.166, -11.397], [-4.713, 6.113, -11.292], [0.01, 4.785, -9.406], [-1.826, 2.641, -9.625], [-8.296, 4.842, -9.522], [-4.077, 4.452, -9.452], [-8.319, 10.401, -9.329], [-6.095, 8.886, -9.368], [-2.186, 8.926, -9.286], [1.922, 3.041, -9.112], [-4.148, 5.851, -7.299], [-8.358, 11.734, -7.261], [-8.283, 5.901, -7.28], [-0.005, 5.95, -7.261], [-10.421, 7.167, -7.246], [-6.19, 7.252, -7.3], [-2.117, 7.262, -7.279], [-2.055, 1.383, -7.308], [-8.311, 4.554, -5.194], [-4.156, 4.554, -5.194], [-8.311, 10.455, -5.194], [0.0, 4.554, -5.194], [-6.233, 8.852, -5.194], [-6.233, 2.951, -5.194], [2.078, 2.951, -5.194], [-2.078, 2.951, -5.194], [-8.311, 5.901, -3.117], [-6.233, 7.249, -3.117], [-4.156, 5.901, -3.117], [-2.078, 7.249, -3.117], [4.156, 5.901, -3.117], [-10.389, 7.249, -3.117], [0.0, 5.901, -3.117], [-2.078, 1.348, -3.117], [-8.311, 4.554, -1.039], [-4.156, 4.554, -1.039], [-8.311, 10.455, -1.039], [0.0, 4.554, -1.039], [-6.233, 8.852, -1.039], [-6.233, 2.951, -1.039], [2.078, 2.951, -1.039], [-2.078, 2.951, -1.039], [-8.311, 5.901, 1.039], [-6.233, 7.249, 1.039], [-4.156, 5.901, 1.039], [-2.078, 7.249, 1.039], [4.156, 5.901, 1.039], [-10.389, 7.249, 1.039], [0.0, 5.901, 1.039], [-2.078, 1.348, 1.039], [-8.311, 4.554, 3.117], [-4.156, 4.554, 3.117], [-8.311, 10.455, 3.117], [0.0, 4.554, 3.117], [-6.233, 8.852, 3.117], [-6.233, 2.951, 3.117], [2.078, 2.951, 3.117], [-2.078, 2.951, 3.117], [-8.311, 5.901, 5.194], [-6.233, 7.249, 5.194], [-4.156, 5.901, 5.194], [-2.078, 7.249, 5.194], [4.156, 5.901, 5.194], [-10.389, 7.249, 5.194], [0.0, 5.901, 5.194], [-2.078, 1.348, 5.194], [-8.332, 10.534, 7.25], [0.146, 4.362, 7.265], [-6.281, 8.988, 7.12], [-8.323, 4.691, 7.322], [-4.199, 4.534, 7.379], [-10.138, 8.666, 7.321], [-2.011, 2.815, 7.365], [-2.109, 8.684, 7.469], [-8.946, 6.708, 8.788], [0.032, 5.848, 9.228], [-4.843, 6.118, 9.347], [-6.748, 7.678, 9.381], [-8.457, 10.999, 9.7], [2.264, 6.899, 9.68], [-2.227, 7.14, 9.99], [-4.44, 9.39, 10.155], [0.686, 2.601, 10.196], [-3.781, 3.171, 10.242], [-10.348, 5.896, 10.634], [-1.171, 4.623, 11.118], [-6.08, 4.934, 11.165], [-9.411, 9.704, 11.578], [-7.841, 7.122, 12.445], [-3.548, 5.844, 12.65], [-5.098, 8.463, 13.027], [0.903, 5.727, 12.991], [-7.318, 10.998, 13.268], [-2.073, 9.026, 13.427], [-3.185, 2.873, 13.788], [0.919, 2.029, 14.506], [-8.719, 4.511, 14.572], [-1.571, 6.356, 14.787], [-1.037, 0.518, 15.334], [-6.885, 8.535, 15.396], [-4.211, 4.589, 15.375], [0.268, 7.535, 16.692], [-6.826, 5.628, 16.628], [-9.623, 9.449, 16.449], [-3.95, 7.705, 16.33], [-10.634, 5.688, 16.693], [-1.15, 3.682, 16.115], [-4.044, 4.59, 17.941], [-6.933, 8.509, 17.987], [2.991, 6.458, 17.907], [-1.91, 6.1, 18.504], [-4.605, 10.028, 18.686], [0.908, 2.157, 18.614], [-6.049, 3.128, 19.916], [-8.817, 7.063, 20.026], [0.868, 5.08, 19.834], [-2.074, 3.007, 19.835], [-4.904, 6.95, 19.909], [-7.606, 10.816, 19.999], [-1.867, 6.059, 21.11], [-4.612, 10.053, 21.311], [0.875, 2.136, 21.237], [-4.054, 4.577, 21.907], [-6.798, 8.492, 22.039], [2.876, 6.526, 21.814], [0.101, 7.581, 23.143], [-6.707, 5.514, 23.408], [-9.687, 9.62, 23.264], [-3.657, 7.623, 23.216], [-10.784, 5.764, 23.526], [-1.108, 3.723, 23.273]]}, "structure_relaxed_in_r2scan": {"lattice_angstrom": [[4.156, 5.901, 0.0], [-12.467, 5.901, 0.0], [-4.548, -1.647, 39.072]], "species": ["Ge", "Ge", "Ge", "Ge", "Ge", "As", "As", "Al", "La", "La", "La", "La", "As", "La", "As", "Ge", "As", "In", "As", "As", "As", "In", "In", "In", "Al", "Al", "Al", "Al", "As", "As", "As", "As", "As", "As", "As", "As", "In", "In", "In", "In", "Al", "As", "Al", "As", "Al", "As", "Al", "As", "As", "As", "As", "As", "In", "In", "In", "In", "Al", "As", "Al", "As", "Al", "As", "Al", "As", "As", "As", "As", "As", "In", "In", "In", "In", "Al", "As", "Al", "As", "Al", "As", "Al", "As", "As", "As", "In", "As", "As", "In", "In", "In", "Al", "Al", "Al", "As", "Al", "As", "In", "La", "La", "La", "As", "As", "As", "As", "La", "La", "As", "La", "La", "La", "Ge", "As", "Ge", "Ge", "Ge", "Ge", "Ge", "La", "La", "La", "La", "La", "La", "Ge", "Ge", "Ge", "Ge", "Ge", "Ge", "La", "La", "La", "La", "La", "La", "Ge", "Ge", "Ge", "Ge", "Ge", "Ge", "La", "La", "La", "La", "La", "La"], "cartesian_positions_angstrom": [[-9.396, 8.276, -14.675], [-6.0, 4.01, -14.468], [0.61, 6.211, -14.272], [-1.425, 1.82, -13.891], [-3.955, 5.503, -13.7], [-7.416, 5.63, -13.405], [-7.208, 10.123, -13.508], [-11.298, 6.872, -13.582], [-4.456, 9.149, -12.236], [-4.164, 2.684, -12.155], [-1.05, 4.55, -12.272], [2.69, 5.472, -11.757], [1.413, 2.55, -11.719], [-8.176, 7.558, -11.445], [-2.376, 7.189, -11.369], [-4.683, 6.099, -11.306], [-0.016, 4.784, -9.402], [-1.854, 2.635, -9.626], [-8.291, 4.842, -9.51], [-4.089, 4.449, -9.426], [-8.335, 10.416, -9.316], [-6.108, 8.91, -9.413], [-2.181, 8.932, -9.283], [1.905, 3.068, -9.074], [-4.183, 5.872, -7.307], [-8.379, 11.74, -7.273], [-8.282, 5.911, -7.291], [-0.014, 5.948, -7.274], [-10.429, 7.162, -7.225], [-6.207, 7.287, -7.3], [-2.128, 7.263, -7.268], [-2.074, 1.386, -7.285], [-8.311, 4.554, -5.194], [-4.156, 4.554, -5.194], [-8.311, 10.455, -5.194], [0.0, 4.554, -5.194], [-6.233, 8.852, -5.194], [-6.233, 2.951, -5.194], [2.078, 2.951, -5.194], [-2.078, 2.951, -5.194], [-8.311, 5.901, -3.117], [-6.233, 7.249, -3.117], [-4.156, 5.901, -3.117], [-2.078, 7.249, -3.117], [4.156, 5.901, -3.117], [-10.389, 7.249, -3.117], [0.0, 5.901, -3.117], [-2.078, 1.348, -3.117], [-8.311, 4.554, -1.039], [-4.156, 4.554, -1.039], [-8.311, 10.455, -1.039], [0.0, 4.554, -1.039], [-6.233, 8.852, -1.039], [-6.233, 2.951, -1.039], [2.078, 2.951, -1.039], [-2.078, 2.951, -1.039], [-8.311, 5.901, 1.039], [-6.233, 7.249, 1.039], [-4.156, 5.901, 1.039], [-2.078, 7.249, 1.039], [4.156, 5.901, 1.039], [-10.389, 7.249, 1.039], [0.0, 5.901, 1.039], [-2.078, 1.348, 1.039], [-8.311, 4.554, 3.117], [-4.156, 4.554, 3.117], [-8.311, 10.455, 3.117], [0.0, 4.554, 3.117], [-6.233, 8.852, 3.117], [-6.233, 2.951, 3.117], [2.078, 2.951, 3.117], [-2.078, 2.951, 3.117], [-8.311, 5.901, 5.194], [-6.233, 7.249, 5.194], [-4.156, 5.901, 5.194], [-2.078, 7.249, 5.194], [4.156, 5.901, 5.194], [-10.389, 7.249, 5.194], [0.0, 5.901, 5.194], [-2.078, 1.348, 5.194], [-8.345, 10.557, 7.265], [0.114, 4.387, 7.248], [-6.288, 9.022, 7.11], [-8.341, 4.731, 7.322], [-4.223, 4.507, 7.375], [-10.178, 8.694, 7.314], [-2.025, 2.81, 7.374], [-2.169, 8.683, 7.48], [-8.942, 6.733, 8.756], [0.051, 5.863, 9.214], [-4.852, 6.105, 9.314], [-6.739, 7.702, 9.365], [-8.413, 11.016, 9.722], [2.281, 6.91, 9.629], [-2.224, 7.135, 9.965], [-4.398, 9.377, 10.168], [0.687, 2.633, 10.211], [-3.775, 3.169, 10.328], [-10.306, 5.919, 10.639], [-1.123, 4.646, 11.124], [-6.072, 4.991, 11.185], [-9.401, 9.738, 11.574], [-7.815, 7.122, 12.576], [-3.56, 5.868, 12.62], [-5.072, 8.542, 13.032], [0.871, 5.749, 13.137], [-7.307, 10.971, 13.305], [-2.027, 9.032, 13.45], [-3.125, 2.906, 13.697], [0.933, 1.981, 14.534], [-8.661, 4.56, 14.56], [-1.674, 6.322, 14.816], [-1.084, 0.515, 15.37], [-7.037, 8.47, 15.453], [-4.2, 4.568, 15.364], [0.222, 7.536, 16.67], [-6.813, 5.595, 16.667], [-9.68, 9.456, 16.51], [-3.988, 7.719, 16.298], [-10.648, 5.673, 16.683], [-1.102, 3.684, 16.146], [-3.981, 4.595, 17.897], [-6.909, 8.502, 17.992], [2.981, 6.524, 17.919], [-1.881, 6.114, 18.515], [-4.602, 10.044, 18.736], [0.92, 2.144, 18.67], [-6.0, 3.146, 19.935], [-8.794, 7.07, 20.07], [0.914, 5.108, 19.86], [-2.078, 3.021, 19.847], [-4.884, 6.949, 19.886], [-7.623, 10.824, 19.994], [-1.855, 6.062, 21.108], [-4.628, 10.034, 21.304], [0.874, 2.136, 21.261], [-4.02, 4.598, 21.868], [-6.762, 8.523, 22.054], [2.896, 6.555, 21.831], [0.076, 7.618, 23.173], [-6.703, 5.475, 23.43], [-9.621, 9.544, 23.306], [-3.648, 7.617, 23.227], [-10.772, 5.712, 23.558], [-1.091, 3.726, 23.301]]}}, {"contact_face": "(130)", "contact_strains_percent": [6.6, 4.3], "area_angstrom2": 73.6, "formula": "Al15As36Ge17In17La21", "electron_barrier_eV": 0.59, "hole_barrier_eV": 0.77, "interface_energy_J_per_m2": -0.23, "k_mesh": [4, 4, 1], "largest_force_eV_per_angstrom": 0.11, "relaxation_settled": true, "thickest_mixed_layer_angstrom": 2.3, "contact_atoms": 38, "contact_atoms_over_3.6_angstrom_from_the_semiconductors": 23, "structure_from_the_learned_potential": {"lattice_angstrom": [[4.156, 5.901, 0.0], [-8.311, 5.901, 0.0], [-0.462, -1.317, 38.955]], "species": ["Ge", "La", "Ge", "La", "La", "Ge", "Ge", "La", "As", "La", "As", "As", "La", "As", "As", "In", "In", "As", "In", "Al", "Al", "As", "Al", "As", "As", "As", "As", "As", "In", "In", "In", "Al", "As", "Al", "As", "Al", "As", "As", "As", "As", "In", "In", "In", "Al", "As", "Al", "As", "Al", "As", "As", "As", "As", "In", "In", "In", "Al", "As", "Al", "As", "Al", "As", "As", "As", "In", "As", "In", "In", "Al", "As", "Al", "Al", "As", "As", "As", "La", "In", "As", "In", "La", "La", "Ge", "As", "La", "Ge", "La", "Ge", "Ge", "Ge", "La", "La", "La", "Ge", "Ge", "La", "La", "Ge", "Ge", "La", "La", "Ge", "Ge", "La", "La", "Ge", "Ge", "La"], "cartesian_positions_angstrom": [[-1.131, 3.205, -14.96], [-6.204, 8.362, -14.93], [0.469, 5.369, -14.876], [-2.812, 6.002, -14.749], [0.175, 8.331, -13.663], [-5.735, 5.216, -13.719], [-3.162, 8.996, -13.692], [3.794, 5.799, -12.478], [1.543, 2.615, -12.01], [-0.739, 4.396, -11.986], [-2.135, 7.402, -11.935], [1.856, 7.657, -11.471], [-4.844, 6.571, -11.128], [-4.038, 10.621, -9.58], [-4.09, 4.44, -9.266], [-2.07, 8.825, -9.482], [1.998, 3.354, -9.394], [-0.167, 4.716, -9.158], [-2.045, 2.83, -9.113], [-4.075, 11.753, -7.338], [-4.192, 5.871, -7.27], [-6.212, 7.329, -7.449], [-0.077, 5.975, -7.149], [-2.15, 7.288, -7.323], [2.106, 7.11, -7.152], [-4.156, 4.554, -5.194], [-4.156, 10.455, -5.194], [0.0, 4.554, -5.194], [-2.078, 8.852, -5.194], [2.078, 2.951, -5.194], [-2.078, 2.951, -5.194], [-4.156, 5.901, -3.117], [-2.078, 7.249, -3.117], [4.156, 5.901, -3.117], [-6.233, 7.249, -3.117], [0.0, 5.901, -3.117], [2.078, 7.249, -3.117], [-4.156, 4.554, -1.039], [-4.156, 10.455, -1.039], [0.0, 4.554, -1.039], [-2.078, 8.852, -1.039], [2.078, 2.951, -1.039], [-2.078, 2.951, -1.039], [-4.156, 5.901, 1.039], [-2.078, 7.249, 1.039], [4.156, 5.901, 1.039], [-6.233, 7.249, 1.039], [0.0, 5.901, 1.039], [2.078, 7.249, 1.039], [-4.156, 4.554, 3.117], [-4.156, 10.455, 3.117], [0.0, 4.554, 3.117], [-2.078, 8.852, 3.117], [-6.233, 8.852, 3.117], [-2.078, 2.951, 3.117], [-4.156, 5.901, 5.194], [-2.078, 7.249, 5.194], [4.156, 5.901, 5.194], [-6.233, 7.249, 5.194], [0.0, 5.901, 5.194], [2.078, 7.249, 5.194], [-0.055, 4.538, 7.176], [-4.177, 4.452, 7.26], [-6.198, 9.014, 7.124], [-4.09, 10.52, 7.341], [-2.095, 2.877, 7.31], [-2.118, 8.715, 7.438], [-4.208, 5.985, 9.164], [-6.176, 7.37, 9.124], [0.02, 5.852, 9.225], [-4.159, 12.001, 9.372], [1.985, 7.332, 9.55], [-2.085, 7.217, 9.732], [0.321, 3.906, 10.816], [-2.425, 4.154, 11.162], [-5.633, 8.79, 11.309], [-3.934, 11.119, 11.687], [-5.242, 5.735, 11.861], [1.35, 6.058, 12.46], [-2.711, 8.634, 12.944], [0.258, 8.718, 13.406], [-1.582, 5.834, 13.498], [-7.288, 7.425, 14.026], [-1.962, 2.116, 14.855], [-3.905, 5.178, 15.214], [-0.225, 4.383, 14.972], [-2.858, 10.442, 15.682], [-4.362, 8.327, 15.656], [-0.871, 7.464, 16.011], [2.49, 5.054, 16.341], [-1.229, 3.252, 17.623], [-4.271, 3.783, 18.18], [-2.736, 5.975, 18.179], [-6.169, 6.763, 18.031], [-3.367, 9.194, 18.796], [1.672, 3.842, 19.184], [3.347, 6.23, 19.192], [0.089, 6.74, 19.567], [-3.966, 5.195, 20.798], [-7.19, 5.676, 21.022], [-5.498, 8.083, 21.033], [-0.527, 2.779, 21.139], [2.333, 5.151, 22.172], [-1.019, 5.741, 22.297], [0.647, 8.162, 22.233], [-2.618, 8.637, 22.543]]}, "structure_relaxed_in_r2scan": {"lattice_angstrom": [[4.156, 5.901, 0.0], [-8.311, 5.901, 0.0], [-0.574, -1.25, 39.052]], "species": ["Ge", "La", "Ge", "La", "La", "Ge", "Ge", "La", "As", "La", "As", "As", "La", "As", "As", "In", "In", "As", "In", "Al", "Al", "As", "Al", "As", "As", "As", "As", "As", "In", "In", "In", "Al", "As", "Al", "As", "Al", "As", "As", "As", "As", "In", "In", "In", "Al", "As", "Al", "As", "Al", "As", "As", "As", "As", "In", "In", "In", "Al", "As", "Al", "As", "Al", "As", "As", "As", "In", "As", "In", "In", "Al", "As", "Al", "Al", "As", "As", "As", "La", "In", "As", "In", "La", "La", "Ge", "As", "La", "Ge", "La", "Ge", "Ge", "Ge", "La", "La", "La", "Ge", "Ge", "La", "La", "Ge", "Ge", "La", "La", "Ge", "Ge", "La", "La", "Ge", "Ge", "La"], "cartesian_positions_angstrom": [[-1.111, 3.224, -14.975], [-6.154, 8.352, -14.986], [0.492, 5.388, -14.958], [-2.747, 6.005, -14.816], [0.167, 8.358, -13.751], [-5.805, 5.248, -13.751], [-3.161, 9.032, -13.73], [3.838, 5.786, -12.369], [1.551, 2.608, -12.003], [-0.698, 4.41, -12.043], [-2.148, 7.466, -11.983], [1.858, 7.716, -11.513], [-4.824, 6.538, -11.185], [-4.054, 10.604, -9.513], [-4.119, 4.441, -9.241], [-2.078, 8.814, -9.486], [1.971, 3.343, -9.393], [-0.18, 4.737, -9.19], [-2.051, 2.849, -9.151], [-4.084, 11.767, -7.316], [-4.213, 5.868, -7.27], [-6.227, 7.336, -7.419], [-0.078, 5.966, -7.166], [-2.163, 7.277, -7.314], [2.098, 7.132, -7.167], [-4.156, 4.554, -5.194], [-4.156, 10.455, -5.194], [0.0, 4.554, -5.194], [-2.078, 8.852, -5.194], [2.078, 2.951, -5.194], [-2.078, 2.951, -5.194], [-4.156, 5.901, -3.117], [-2.078, 7.249, -3.117], [4.156, 5.901, -3.117], [-6.233, 7.249, -3.117], [0.0, 5.901, -3.117], [2.078, 7.249, -3.117], [-4.156, 4.554, -1.039], [-4.156, 10.455, -1.039], [0.0, 4.554, -1.039], [-2.078, 8.852, -1.039], [2.078, 2.951, -1.039], [-2.078, 2.951, -1.039], [-4.156, 5.901, 1.039], [-2.078, 7.249, 1.039], [4.156, 5.901, 1.039], [-6.233, 7.249, 1.039], [0.0, 5.901, 1.039], [2.078, 7.249, 1.039], [-4.156, 4.554, 3.117], [-4.156, 10.455, 3.117], [0.0, 4.554, 3.117], [-2.078, 8.852, 3.117], [-6.233, 8.852, 3.117], [-2.078, 2.951, 3.117], [-4.156, 5.901, 5.194], [-2.078, 7.249, 5.194], [4.156, 5.901, 5.194], [-6.233, 7.249, 5.194], [0.0, 5.901, 5.194], [2.078, 7.249, 5.194], [-0.057, 4.542, 7.158], [-4.192, 4.455, 7.24], [-6.199, 9.013, 7.14], [-4.086, 10.522, 7.338], [-2.103, 2.887, 7.315], [-2.118, 8.708, 7.451], [-4.222, 5.94, 9.208], [-6.156, 7.368, 9.117], [0.049, 5.869, 9.194], [-4.139, 12.006, 9.383], [2.012, 7.349, 9.548], [-2.077, 7.184, 9.721], [0.367, 3.921, 10.705], [-2.369, 4.123, 11.215], [-5.628, 8.789, 11.343], [-3.891, 11.116, 11.681], [-5.219, 5.634, 11.907], [1.345, 6.034, 12.443], [-2.686, 8.534, 12.895], [0.266, 8.701, 13.369], [-1.55, 5.815, 13.508], [-7.248, 7.358, 14.016], [-1.962, 2.107, 14.839], [-3.87, 5.119, 15.217], [-0.268, 4.279, 14.928], [-2.833, 10.336, 15.733], [-4.351, 8.292, 15.658], [-0.88, 7.469, 16.006], [2.466, 5.056, 16.343], [-1.233, 3.259, 17.654], [-4.266, 3.814, 18.183], [-2.779, 6.0, 18.152], [-6.215, 6.798, 18.077], [-3.343, 9.201, 18.822], [1.689, 3.917, 19.194], [3.275, 6.203, 19.181], [0.04, 6.794, 19.586], [-3.944, 5.177, 20.837], [-7.199, 5.767, 21.063], [-5.562, 8.08, 21.084], [-0.539, 2.798, 21.188], [2.32, 5.195, 22.203], [-1.074, 5.742, 22.264], [0.643, 8.171, 22.276], [-2.618, 8.62, 22.538]]}}], "notes_on_the_results": {"notes": ["in cells 2 and 3 the two interfaces together are rich in the semiconductor's anions, as the search could choose among a face's endings and add atoms; a real contact with fewer to draw on could have another barrier", "at electron barriers under 0.08 eV the Fermi level is inside r²SCAN's own conduction band, whose electrons may hold the barrier up", "in all of its cells the two crystals have mixed, so the interface isn't abrupt: the barrier there is that of the mixed layer found, and not of the contact's own crystal and face, and the interface energy includes the heat of that reaction, as far as this thin cell and short search let it go", "the search could add or remove atoms at the chemical potentials given, as if from a reservoir, and the interface energy includes what that gained; had the two crystals been their only source, with pure elements left over or the alloy's proportions shifted, the same cells would give 0.34 J/m², or less if those elements reacted in turn"]}, "run_times": ["structure search with the learned potential PET-MAD, 3 runs (106 to 155 atoms): 543 to 792 s each on 16 vCPUs (AMD EPYC).", "r²SCAN relaxation in our DFT code, 3 runs (106 to 155 atoms): 92 to 1,227 s each on 16 vCPUs (AMD EPYC).", "r²SCAN single point in our DFT code (155 atoms): 207 s on 60 vCPUs (AMD EPYC).", "r²SCAN single point in our DFT code, 2 runs (106 to 145 atoms): 158 to 166 s each on 16 vCPUs (AMD EPYC)."]}